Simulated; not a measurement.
{"formula": "HfP2O7", "space_group": "P2_1/c", "property": "spin–orbit splittings at the band edges", "method": {"name": "r²SCAN with spin–orbit coupling", "program": "dft", "known_error": "In our tests on 11 semiconductors with no atom heavier than tellurium, r²SCAN's split-off energies were typically 5% under the measured ones (in Carrier and Wei, arXiv:cond-mat/0403409), while its gaps are usually too narrow, and its spin splittings have had only one test against measurement (Sakano et al., arXiv:1205.3005)."}, "notes": ["The bands, and so the gap, were made self-consistent with spin–orbit coupling, with no atom moved.", "The crystal has an inversion, which with time reversal keeps every level twofold, so no band's spins are split.", "Coordinates of k are in the reciprocal axes of the conventional cell.", "The remaining notes are on the crystal's structure and ground state.", "The gap in r²SCAN is typically 20 to 30% too narrow, by our tests."], "caution": "The crystal's structure or ground state is in some doubt; see the notes after the results.", "values": {"r²SCAN_gap_without_the_coupling_eV": 5.88, "r²SCAN_gap_with_the_coupling_eV": 5.81, "valence_top_at": "near k = (0, 0.33, 0)", "conduction_bottom_at": "Γ", "valence_spin_splitting_meV": 0, "valence_spin_splitting_coefficient_α_eV_Å": 0, "conduction_spin_splitting_meV": 0, "conduction_spin_splitting_coefficient_α_eV_Å": 0}, "structure": {"cell": {"a": 5.36, "b": 12.884, "c": 10.101, "beta": 122.06}, "sites": [["Hf", "4e", 0.1001, 0.1485, 0.3408], ["P", "4e", 0.3165, 0.6896, 0.5678], ["P", "4e", 0.4262, 0.0267, 0.6949], ["O", "4e", 0.1145, 0.6763, 0.3936], ["O", "4e", 0.1771, 0.7457, 0.1367], ["O", "4e", 0.1775, 0.525, 0.1996], ["O", "4e", 0.3187, 0.1147, 0.5778], ["O", "4e", 0.3585, 0.575, 0.6359], ["O", "4e", 0.3874, 0.0511, 0.3268], ["O", "4e", 0.3827, 0.2296, 0.8867]], "relaxed_in": "r²SCAN", "starting_structure": "a calculated one from the Materials Project"}, "ground_state": {"method": "r²SCAN", "program": "dft", "energy_above_hull_meV_per_atom": 0, "magnetic_order": "none"}, "notes_on_the_results": {"notes": ["Without the coupling, neither edge is a threefold level that lies clear of the other bands, so no split-off energy is given.", "The remaining notes are on the crystal's structure and ground state.", "Learned potentials relaxed some other structures of this formula and put them higher, and DFT didn't calculate them, so one may still be lower."]}, "run_times": {"this_property": ["r²SCAN+SOC single point with band energies (40 atoms, 24 k-points, with a search for the band edges over many further k-points): 34 s on 16 vCPUs (AMD EPYC)."]}}